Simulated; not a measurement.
{"formula": "Na2Pu2O7", "space_group": "C2/m", "property": "relaxed structure and formation energy", "method": {"name": "r²SCAN", "program": "dft", "known_error": "On compounds of Pa to Cm in our tests, with or without rVV10, it missed over 50 measured formation enthalpies by 0.07 to 0.08 eV per atom and 147 volumes by 2.2% on average."}, "notes": ["A learned potential took the relaxation's first steps, and DFT finished it. No distortion of lower symmetry was looked for, except any that an order of spins or orbitals brings, so the crystal may be unstable against one.", "The values with spin–orbit coupling rest on a further run, with no atom moved and the spins started along c. All the others leave it out. With Pa to Cm we haven't tested the coupling's effect on the formation energy against measurement, and it can differ much between functionals and between programs.", "The hull is built from a list of measured and predicted phases of these elements, in the same method. Most of those were relaxed by a learned potential and then loosely by DFT, which in a few left the potential's cell as it was.", "In our tests the cohesive energies of Th to Cm missed by up to 1 eV per atom.", "The density takes Pu's mass number as 244.", "A label such as Na1 counts that element's sites, in the structure's order.", "The formation energy is relative to bcc Na, distorted δ-Pu (not its usual form, antiferromagnetic in r²SCAN, unlike the real metal) and O₂ molecules.", "A partly filled 5f shell has several states in r²SCAN, and a calculation can end in one that is up to 0.1 eV per atom above the lowest, with another gap and another ranking of the magnetic orders.", "The moments on plutonium are the spins alone, without the orbital moment, which opposes the spin and is usually as large or larger. The real moments on plutonium, and their order, may be quite different, or they may vanish.", "Plutonium has no stable isotope, so this crystal is radioactive.", "Its two gaps alone don't show whether spin–orbit coupling has inverted the bands.", "With spin–orbit coupling a gap in r²SCAN is usually too narrow, unless the bands are inverted, so it needn't be nearer the real one than the gap without.", "r²SCAN can choose the wrong magnetic order, or give one to a crystal that really has none."], "caution": "Some of these results are doubtful; see the notes after them.", "values": {"formation_energy_eV_per_atom": -2.595, "energy_above_hull_meV_per_atom": 0, "cohesive_energy_eV_per_atom": 5.19, "band_gap_eV": 0.37, "gap_is_direct": true, "least_direct_gap_eV": 0.37, "density_g_per_cm3": 6.86, "volume_Å3_per_atom": 14.22, "magnetic_order": "ferromagnetic", "kind_of_order_is_decided_in_this_method": false, "net_moment_μB_per_formula_unit": 4.0, "formation_energy_with_spin_orbit_eV_per_atom": -2.667, "band_gap_with_spin_orbit_eV": 0.22, "dimensions_of_bonding": 3, "is_polar": false, "nearest_neighbours_Å": {"Pu–O": 1.82, "Na–O": 2.29}, "neighbours": {"Na1": "6 O (4 at 2.32 and 2 at 2.75 Å) [NaO₆ octahedron, uneven bonds, angles 77 to 103°]", "Na2": "8 O (2 at 2.29, 2 at 2.56 and 4 at 2.78 Å, the nearest two 180° apart)", "Na3": "8 O at 2.47 to 2.85 Å", "Pu1": "6 O (2 at 1.83, 2 at 2.03 and 2 at 2.15 Å) [PuO₆ octahedron, uneven bonds, angles 81 to 99°]", "Pu2": "7 O (2 at 1.82 to 1.84 and 5 at 2.34 to 2.53 Å, the nearest two 177° apart)", "O1 and O4": "1 Pu at 1.82 to 1.83 Å and 3 Na at 2.32 to 2.78 Å", "O2": "3 Pu (2 at 2.15 and 1 at 2.43 Å, the nearest two 138° apart) and 1 Na at 2.56 Å", "O3": "1 Pu at 1.84 Å and 3 Na (1 at 2.29 and 2 at 2.59 Å)", "O5": "3 Pu (1 at 2.03, 1 at 2.34 and 1 at 2.53 Å) and 1 Na at 2.85 Å"}, "shortest_distances_of_other_pairs_Å": {"Na–Pu": 3.45, "Pu–Pu": 3.67, "Na–Na": 3.88}, "lowest_mixture_of_other_formulas": [{"formula": "NaPuO4", "space_group": "P2_1/c", "share_of_atoms": 0.545, "formation_energy_eV_per_atom": -2.344, "structure_is_from": "Alexandria"}, {"formula": "Na2PuO4", "space_group": "Pbam", "share_of_atoms": 0.318, "formation_energy_eV_per_atom": -2.465, "structure_is_by_analogy": true}, {"formula": "PuO2", "space_group": "Fm-3m", "share_of_atoms": 0.136, "formation_energy_eV_per_atom": -3.581, "structure_is_from": "the Materials Project"}], "energy_above_that_mixture_meV_per_atom": -44}, "structure": {"cell": {"a": 12.545, "b": 8, "c": 6.672, "beta": 110.92}, "sites": [["Na", "2a", 0, 0, 0], ["Na", "2b", 0, 0.5, 0], ["Na", "4h", 0, 0.2481, 0.5], ["Pu", "4e", 0.25, 0.25, 0], ["Pu", "4i", 0.2575, 0, 0.5448], ["O", "4i", 0.1021, 0, 0.4402], ["O", "4i", 0.2847, 0, 0.9242], ["O", "4i", 0.414, 0, 0.6346], ["O", "8j", 0.0956, 0.2133, 0.8988], ["O", "8j", 0.2409, 0.2861, 0.6926]], "relaxed_in": "r²SCAN", "before_relaxation": {"source": "a guess, made by putting other elements into another crystal's structure, and relaxing or resizing it with learned potentials", "space_group": "C2/m", "cell": {"a": 12.717, "b": 7.805, "c": 6.731, "beta": 111.07}, "sites": [["Na", "2a", 0, 0, 0], ["Na", "2b", 0, 0.5, 0], ["Na", "4h", 0, 0.247, 0.5], ["Pu", "4e", 0.25, 0.25, 0], ["Pu", "4i", 0.2589, 0, 0.5431], ["O", "4i", 0.1047, 0, 0.4387], ["O", "4i", 0.2912, 0, 0.9167], ["O", "4i", 0.4144, 0, 0.6331], ["O", "8j", 0.0968, 0.2065, 0.8951], ["O", "8j", 0.24, 0.2912, 0.6866]]}}, "notes_on_the_results": {"notes": ["Another state ties with parallel spins, which are shown by convention.", "Through its 6 O, Na1 shares edges with 6 Na, and corners with 6 Pu. Through their 8 O, Na2 and Na3 each share edges with 6 Na and 6 Pu. Through its 6 O, Pu1 shares edges with 4 Na and 2 Pu, and corners with 2 Na and 4 Pu (Pu–O–Pu 138 to 141°). Through its 7 O, Pu2 shares edges with 5 Na and 4 Pu, and corners with 1 Na and 2 Pu.", "Another structure of this formula, one built by analogy in space group P2_1/m, is level with the crystal, and has nearly the same volume.", "The magnetic order is undecided, since the lowest states are too close to rank with confidence.", "The band gap is direct, at Γ. Both edges of the gap belong to the majority spin. r²SCAN puts the filled 5f levels of plutonium too high and the empty ones too low, so the real gap may be much wider than r²SCAN's, as it was by 1.5 to 2 eV in our tests of three dioxides."]}, "run_times": {"relaxation_and_ground_state": ["The learned potential PET-OMat, first guess at the structure, which DFT may not use (22 atoms): 15 s on 4 vCPUs (AMD EPYC).", "r²SCAN single point, 2 runs (22 atoms): 27 s (60 k-points, light settings) and 41 s (30 k-points, spin-polarised) on 4 vCPUs (AMD EPYC).", "r²SCAN single point, 35 runs (spin-polarised): from 21 s (44 atoms, 32 k-points, light settings) to 6.3 min (44 atoms, 30 k-points, light settings) on 16 vCPUs, summing to 60 min.", "r²SCAN single point (88 atoms, 16 k-points, spin-polarised, light settings): 7.3 min on 32 vCPUs (Intel Xeon).", "r²SCAN relaxation, 2 runs (spin-polarised): 2.5 min (22 atoms, 135 k-points, 9 steps) and 8.9 min (44 atoms, 36 k-points, 7 steps) on 16 vCPUs.", "r²SCAN single point with band energies, 3 runs (22 atoms, spin-polarised): from 34 s (36 k-points, bands at 12 k-points) to 86 s (144 k-points, bands at 5 k-points) on 16 vCPUs, summing to 3.1 min.", "r²SCAN+SOC single point with band energies, 2 runs (22 atoms, 36 k-points): 2.1 min (bands at 12 k-points) and 13 min (with a search for the band edges over many further k-points) on 16 vCPUs.", "Together these used 28 vCPU-hours."]}}